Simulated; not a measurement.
{"formula": "Rb2IrNb3O12", "space_group": "R-3m", "property": "relaxed structure and formation energy", "method": {"name": "r²SCAN", "program": "The DFT code, and the DFT code for spin–orbit coupling, in r²SCAN's locally collinear form", "known_error": "On oxides and halides in our tests, it missed measured formation enthalpies by 0.07 eV per atom and volumes by 1% on average. Its competing phases and elements may have used any of our builds. Put on one zero, their energies agreed within 0.13 meV per atom in nine of ten, but about one magnetic run in fifty ended in another state."}, "notes": ["A learned potential took the relaxation's first steps, and DFT finished it. No distortion of lower symmetry was looked for, except any that an order of spins or orbitals brings, so the crystal may be unstable against one.", "The hull is built from a list of measured and predicted phases of these elements, in the same method. Most of those were relaxed by a learned potential and then loosely by DFT, which in a few left the potential's cell as it was.", "In our tests the cohesive energies of 22 transition metals missed by 0.4 eV per atom on average, and a compound carries its elements' errors in proportion.", "The states at the Fermi level are averaged over about 0.1 eV.", "A label such as O1 counts that element's sites, in the structure's order.", "The formation energy is relative to bcc Rb, fcc Ir, bcc Nb and O₂ molecules.", "Our list of phases has no other structure of this formula, so none was compared.", "Without a U, r²SCAN can turn an insulating oxide or halide with moments into a metal.", "The magnetic orders were compared without spin–orbit coupling, which is strong on Ir, and can change which is lowest.", "r²SCAN can give a metal moments that are too large, or that the real one lacks, and can choose the wrong order."], "caution": "Some of these results are doubtful; see the notes after them.", "values": {"formation_energy_eV_per_atom": -2.21, "energy_above_hull_meV_per_atom": 40, "cohesive_energy_eV_per_atom": 5.65, "band_gap_eV": 0.0, "states_at_fermi_level_per_eV_per_atom": 0.32, "unenhanced_sommerfeld_coefficient_mJ_per_K2_per_mol_of_atoms": 0.75, "density_g_per_cm3": 4.92, "volume_Å3_per_atom": 15.62, "magnetic_order": "ferromagnetic", "kind_of_order_is_decided_in_this_method": true, "net_moment_μB_per_formula_unit": 2.0, "formation_energy_with_spin_orbit_eV_per_atom": -2.218, "band_gap_with_spin_orbit_eV": 0.0, "states_at_fermi_level_with_spin_orbit_per_eV_per_atom": 0.14, "dimensions_of_bonding": 3, "is_polar": false, "nearest_neighbours_Å": {"Ir–O": 1.88, "Nb–O": 1.96, "Rb–O": 3.16}, "neighbours": {"Rb": "18 O at 3.16 to 3.83 Å", "Ir": "6 O at 1.88 Å [IrO₆ octahedron]", "Nb": "6 O (4 at 1.96 and 2 at 2.00 Å) [NbO₆ octahedron]", "O1": "1 Ir at 1.88 Å, 1 Nb at 2.00 Å (Ir–O–Nb 142°) and 3 Rb (1 at 3.34 and 2 at 3.74 Å)", "O2": "2 Nb at 1.96 Å (140° apart) and 2 Rb at 3.16 and 3.64 Å"}, "shortest_distances_of_other_pairs_Å": {"Ir–Nb": 3.66, "Nb–Nb": 3.69}, "lowest_mixture_of_other_formulas": [{"formula": "RbNb3O8", "space_group": "Cmcm", "share_of_atoms": 0.5, "formation_energy_eV_per_atom": -2.852, "structure_is_by_analogy": true}, {"formula": "RbIr2O6", "space_group": "Fd-3m", "share_of_atoms": 0.25, "formation_energy_eV_per_atom": -1.016, "structure_is_from": "OQMD"}, {"formula": "RbNbO3", "space_group": "P-1", "share_of_atoms": 0.208, "formation_energy_eV_per_atom": -2.728, "structure_is_from": "the Materials Project"}, {"formula": "O2", "space_group": "C2/m", "share_of_atoms": 0.042, "formation_energy_eV_per_atom": -0.028, "structure_is_from": "the Materials Project"}], "energy_above_that_mixture_meV_per_atom": 40}, "structure": {"cell": {"a": 7.379, "c": 17.891}, "sites": [["Rb", "6c", 0, 0, 0.3826], ["Ir", "3a", 0, 0, 0], ["Nb", "9d", 0.5, 0, 0.5], ["O", "18h", 0.1209, 0.8791, 0.94], ["O", "18h", 0.1254, 0.8746, 0.1884]], "relaxed_in": "r²SCAN", "before_relaxation": {"source": "a calculated one from the Alexandria database", "space_group": "R-3m", "cell": {"a": 7.497, "c": 18.144}, "sites": [["Rb", "6c", 0, 0, 0.3822], ["Ir", "3a", 0, 0, 0], ["Nb", "9d", 0.5, 0, 0.5], ["O", "18h", 0.1206, 0.8794, 0.9399], ["O", "18h", 0.1252, 0.8748, 0.1886]]}}, "notes_on_the_results": {"notes": ["The values with spin–orbit coupling rest on a further run, with no atom moved and the spins started along c. All the others leave it out. The states vary steeply with energy near the Fermi level, so their average can be far from the density at that level itself.", "Through its 6 O, Ir shares corners with 6 Nb. Through its 6 O, Nb shares corners with 2 Ir and 4 Nb (Nb–O–Nb 140°). That count leaves out Rb.", "The Ir ions lie on a symmetry axis and, by a rough count from the net moment, may have their d level partly filled. Uniform strains that split it led to no clearly lower state, but no run started from a Jahn–Teller distortion that alternates from ion to ion. So r²SCAN could have missed a gap that needs such a distortion, or an order of the orbitals or charges.", "Its Fermi level lies about 0.2 eV below a gap of about 0.4 eV, with 1 hole between them for every 18 atoms.", "With spin–orbit coupling any gap is at most 0.05 eV.", "With spin–orbit coupling, Ir's spin density can point many ways within each atom, and r²SCAN has no unique form for that. The run with it takes the locally collinear form, which follows the spin's direction at each point. The gap and Ir's spin can depend strongly on that choice, and on the code. The projected form, which is the DFT code's default and takes only the spin along one axis, tends to give narrower gaps, and the multicollinear form wider ones. None is known to be the most accurate. We haven't tested this form's energies or densities of states against another code."]}, "run_times": {"relaxation_and_ground_state": ["The learned potential PET-MAD, first guess at the structure, which DFT may not use (18 atoms): 9 s on 4 vCPUs (AMD EPYC).", "r²SCAN single point, 5 runs (18 atoms): from 14 s (98 k-points, light settings) to 25 s (98 k-points, spin-polarised, light settings) on 4 vCPUs (Intel Xeon), summing to 1.7 min.", "r²SCAN single point, 18 runs (spin-polarised): from 11 s (18 atoms, 4×4×4 k-mesh, light settings) to 4.5 min (36 atoms, 256 k-points) on 16 vCPUs (Intel Xeon), summing to 18 min.", "r²SCAN relaxation, 6 runs (spin-polarised): from 17 s (18 atoms, 5×5×5 k-mesh, 6 steps) to 4.1 min (36 atoms, 108 k-points, 7 steps) on 16 vCPUs (Intel Xeon), summing to 11 min.", "r²SCAN single point with band energies, 2 runs (18 atoms, 8×8×8 k-mesh, spin-polarised): 44 s (bands at 18 k-points) and 47 s (bands at 101 k-points) on 16 vCPUs (Intel Xeon).", "r²SCAN single point (18 atoms, 4×4×4 k-mesh, with the density of states on a finer mesh, spin-polarised): 19 s on 16 vCPUs (Intel Xeon).", "r²SCAN+SOC single point (18 atoms, 4×4×4 k-mesh, with the density of states on a finer mesh): 1.8 min on 16 vCPUs (Intel Xeon).", "r²SCAN+SOC single point with band energies (18 atoms, 4×4×4 k-mesh, bands at 16 k-points, with a search for the band edges over many further k-points): 1.9 min on 16 vCPUs (Intel Xeon).", "Together these used 9.3 vCPU-hours."]}}